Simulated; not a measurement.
{"formula": "Ba2LaS3", "space_group": "C2/m", "property": "electric field gradients and quadrupole couplings", "method": {"name": "r²SCAN+rVV10", "program": "dft", "known_error": "In our tests on 74 crystals, 83 quadrupole couplings of various elements lay typically 10% from the measured ones, and within 25% four times in five, though small ones can be far off."}, "notes": ["The gradients are for atoms at rest. Vzz is the tensor's principal value of largest size. A coupling is the size of eQVzz/h, for the isotope's tabulated quadrupole moment Q (Stone, IAEA, INDC(NDS)-0833, 2021). A site's number counts its element's sites in the structure's order."], "caution": "Some of these results are doubtful; see the notes after them.", "structure": {"cell": {"a": 7.55, "b": 13.066, "c": 7.619, "beta": 109.29}, "sites": [["Ba", "2a", 0, 0, 0], ["Ba", "2d", 0, 0.5, 0.5], ["Ba", "4g", 0, 0.337, 0], ["La", "4h", 0, 0.1672, 0.5], ["S", "4i", 0.2274, 0, 0.729], ["S", "8j", 0.2477, 0.1746, 0.2675]], "relaxed_in": "r²SCAN+rVV10", "starting_structure": "a calculated one from the Alexandria database"}, "values": {"sites": {"Ba1": {"Vzz_1e21_V_per_m2": -7.28, "asymmetry": 0.27, "isotope": "137Ba", "quadrupole_coupling_size_MHz": 41.6, "highest_NQR_line_MHz": 21.0}, "Ba2": {"Vzz_1e21_V_per_m2": 4.76, "asymmetry": 0.17, "isotope": "137Ba", "quadrupole_coupling_size_MHz": 27.1, "highest_NQR_line_MHz": 13.6}, "Ba3": {"Vzz_1e21_V_per_m2": -4.59, "asymmetry": 0.46, "isotope": "137Ba", "quadrupole_coupling_size_MHz": 26.2, "highest_NQR_line_MHz": 13.5}, "La": {"Vzz_1e21_V_per_m2": 1.49, "asymmetry": 0.19, "Vzz_axis": "at 59° to its shortest bond (to S)", "isotope": "139La", "quadrupole_coupling_size_MHz": 7.4, "highest_NQR_line_MHz": 1.58}, "S1": {"Vzz_1e21_V_per_m2": -1.16, "asymmetry": 0.11, "isotope": "33S", "quadrupole_coupling_size_MHz": 1.95, "highest_NQR_line_MHz": 0.976}, "S2": {"Vzz_1e21_V_per_m2": -1.14, "asymmetry": 0.12, "isotope": "33S", "quadrupole_coupling_size_MHz": 1.91, "highest_NQR_line_MHz": 0.956}}}, "ground_state": {"method": "r²SCAN+rVV10", "program": "dft", "energy_above_hull_meV_per_atom": 31, "magnetic_order": "none"}, "notes_on_the_results": {"notes": ["At La, a coarser mesh of k-points changes the gradient by 5%.", "At Ba1, Ba2, Ba3, S1 and S2, a coarser mesh of k-points may change the gradient by up to a quarter, or by 0.04 × 10²¹ V/m² where it is small."]}, "run_times": {"this_property": ["r²SCAN+rVV10 single point with electric field gradients, 2 runs (12 atoms): 16 s (256 k-points) and 61 s (576 k-points) on 16 vCPUs."]}}